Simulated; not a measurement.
{"formula": "Ac2PtZn3", "space_group": "Pmm2", "property": "Bader charges", "method": {"name": "r²SCAN, with Bader's analysis of the density", "program": "our DFT code", "known_error": "In our tests on over 100 crystals, our DFT code's and VASP's mean charges of an element differed by 0.01 e in the median, and by about 0.3 e at most, in perchlorates, where our DFT code's match a calculation with all the electrons."}, "notes": ["Sites are numbered by element in the order of the structure's list, and are given only where an element's atoms differ by 0.05 e or more.", "A Bader charge is not an oxidation state: in a salt it's usually smaller, and in an alloy it also counts how the atoms share the space.", "Our own script averages the atoms' charges, and gives any maximum of the density on a bond between two like atoms of a non-metal or metalloid to those atoms.", "Electrons between the atoms, as in an electride, count as an atom's unless the density has a maximum there.", "The values leave out spin–orbit coupling."], "structure": {"cell": {"a": 4.165, "b": 4.526, "c": 7.874}, "sites": [["Ac", "1a", 0, 0, 0], ["Ac", "1b", 0, 0.5, 0.4682], ["Pt", "1c", 0.5, 0, 0.3179], ["Zn", "1c", 0.5, 0, 0.6545], ["Zn", "1d", 0.5, 0.5, 0.1444], ["Zn", "1d", 0.5, 0.5, 0.8125]], "relaxed_in": "r²SCAN", "starting_structure": "a calculated one from the Alexandria database"}, "values": {"mean_charges_e": {"Ac": 1.6, "Pt": -1.61, "Zn": -0.53}, "charges_of_unlike_sites_e": {"Ac1": 1.55, "Ac2": 1.65, "Zn1": -0.51, "Zn2": -0.41, "Zn3": -0.68}, "mean_basin_volumes_Å3": {"Ac": 26.7, "Pt": 29.0, "Zn": 22.0}}, "ground_state": {"method": "r²SCAN", "program": "our DFT code", "energy_above_hull_meV_per_atom": 8, "magnetic_order": "none"}, "run_times": {"this_property": ["Our DFT code, r²SCAN single point with Bader charges (6 atoms, 630 k-points): 70 s on 4 vCPUs (Intel Xeon)."]}}